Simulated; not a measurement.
{"formula": "RbCu2(SO4)2(OH)·H2O", "space_group": "Cm", "property": "magnetic ground state among collinear orders", "method": {"name": "r²SCAN", "program": "dft", "known_error": "On insulators without a U in our tests, it told rightly whether a magnet has a net moment or is an antiferromagnet in 124 of 135, missed measured ordered moments by 0.4 μB on average, and gave an order to 9 of 22 that really have none. Its competing phases and elements may have used any of our builds. Put on one zero, their energies agreed within 0.13 meV per atom in nine of ten, but about one magnetic run in fifty ended in another state."}, "notes": ["The moments are spins alone, and a site's is that within a sphere whose radius is about 0.4 of its atom's shortest bond.", "A label such as O7 counts that element's sites, in the structure's order."], "caution": "Some of these results are doubtful; see the notes after them.", "values": {"magnetic_order": "antiferromagnetic", "kind_of_order_is_decided_in_this_method": true, "net_moment_μB_per_formula_unit": 0.0, "site_moments_μB": {"Cu": [0.7, -0.7], "O7": [0.05, -0.05], "O8": [0.05, -0.05]}, "list_of_orders": [{"order": "the ground state's order (spins opposed in all of the Cu–Cu pairs at 3.08 Å, all at 3.21 Å, all at 4.54 Å and all at 7.07 Å)", "energy_meV_per_magnetic_atom": -2.4}, {"order": "spins opposed in all of the Cu–Cu pairs at 3.08 Å, all at 3.21 Å, all at 4.54 Å and none at 7.07 Å", "energy_meV_per_magnetic_atom": -2.3}, {"order": "spins opposed in all of the Cu–Cu pairs at 3.08 Å, all at 3.21 Å, none at 4.54 Å and all at 7.07 Å", "energy_meV_per_magnetic_atom": -1.1}, {"order": "spins opposed in none of the Cu–Cu pairs at 3.08 Å, all at 3.21 Å, half at 4.54 Å and half at 7.07 Å", "energy_meV_per_magnetic_atom": -1.0}, {"order": "parallel spins", "energy_meV_per_magnetic_atom": 0}]}, "structure": {"cell": {"a": 9.086, "b": 6.29, "c": 7.872, "beta": 117.2}, "sites": [["Rb", "2a", 0.0003, 0, -0.0007], ["Cu", "4b", 0.2469, 0.2449, 0.5024], ["H", "2a", 0.1994, 0, 0.709], ["H", "2a", 0.795, 0, 0.2843], ["H", "2a", 0.9705, 0, 0.483], ["S", "2a", 0.4278, 0, 0.2229], ["S", "2a", 0.5713, 0, 0.7761], ["O", "2a", 0.1529, 0, 0.5705], ["O", "2a", 0.322, 0, 0.3202], ["O", "2a", 0.3297, 0, 0.0165], ["O", "2a", 0.6696, 0, 0.9828], ["O", "2a", 0.6779, 0, 0.6795], ["O", "2a", 0.8408, 0, 0.4233], ["O", "4b", 0.0354, 0.3052, 0.282], ["O", "4b", 0.4638, 0.1946, 0.7163]], "relaxed_in": "r²SCAN", "starting_structure": "a calculated one from the Materials Project"}, "ground_state": {"method": "r²SCAN", "program": "dft", "energy_above_hull_meV_per_atom": 0}, "notes_on_the_results": {"notes": ["By their coarse meshes of k-points, the list's energies can be several meV off.", "Spins are opposed in all of the Cu–Cu pairs at 3.08 Å and in all at 3.21 Å. The spins form alternating (110) layers, 2.5 Å apart.", "This is the lowest state found from 11 collinear starts. The list's distances and energies, per Cu, are from rougher runs with fewer k-points, on the structure relaxed from parallel spins. With the full k-points, and relaxed only where that promised a gain, this state lies 2.4 meV per Cu below parallel spins. Relaxing this order promised next to no gain, so its structure is the one to which the parallel start relaxed. The list leaves out further states, from −1.0 up.", "Without a U, the gap in r²SCAN of a compound with moments on an open d shell can be several times too narrow."]}}